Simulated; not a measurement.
{"material": "amorphous SiO₂/largely crystalline HfO₂ with an oxide layer of 75% Y and 25% Rb", "family": "dipole layers between amorphous silica and largely crystalline hafnia", "design": {"dopant": "Y", "codopant": "Rb", "share": 25}, "added_cations_1e14_per_cm2": {"Rb": 1.81, "Y": 5.44}, "method": "Learned potentials made this structure. NEP89 quenched the two films, and PET-MAD relaxed them, and then, with every mass set to 25 u, melted the middle of the stack at 5000 K, held it at 3200 K for 4.5 ps, cooled it to 1400 K in 9 ps and then to 100 K, and relaxed it. r²SCAN at 500 eV (PAW, Γ point, dipole correction) then relaxed it for up to 12 steps, towards 0.12 eV/Å. Atoms tagged 0 stayed where the potentials put them, and those tagged 2 moved as one body. The undoped stacks' and crystalline oxides' values were calculated beforehand in the DFT code, with the same PAW files. A threshold shift is the vacuum step of a blank, which is the same stack with a layer of HfO₂, less this stack's.", "check_against_measurements": "This method missed its check: for six elements, differences between mean shifts were 0.32 V off, where 0.25 was allowed and predicting no change gives 0.44. That supports a large change's direction, and not its size. The other quantities are unchecked. No measured shift was compared for Rb. Measured with Y alone, in other stacks: −0.14 V for 0.1 nm of its oxide, and −0.22 V for 0.7 nm (Zheng et al., IEEE Transactions on Electron Devices, 2022).", "limits": "There is no silicon channel, gate metal or fixed charge, and the layer was put at the interface by hand. The potentials have no explicit long-range electrostatics. PET-MAD's energies favour large dipoles more than r²SCAN's do, so it probably exaggerates differences between layers. The slab's free faces can set its gap. The melt's height is fixed by an assumed volume for each oxide, which the added thickness mostly repeats.", "note": "This is one small glass. Its step scatters from glass to glass by 0.6 to 1.2 V, depending on the layer, so only the mean of many is a prediction. A state's shares are as the DFT code divides it among the atoms, and another division would give other shares.", "zero_of_the_shifts": "The blank only adds HfO₂ to HfO₂, which should shift nothing, yet its vacuum step lies 0.26 ± 0.05 V from that of the stack with no layer, for an unknown cause. So the zero of these shifts is unsure by about that much, and those from the blank were mostly more negative than the measured ones.", "threshold_shift_of_all_cells_V": {"mean": -1.014, "standard_error": 0.09, "cells": 125, "mean_from_the_stack_with_no_layer": -0.749}, "r2SCAN": {"vacuum_step_hafnia_less_silica_eV": -1.61, "slab_gap_eV": 4.045, "highest_filled_state_shares": {"O": 0.95, "Si": 0.02, "Hf": 0.02, "Y": 0.01, "Rb": 0.0}, "lowest_empty_state_shares": {"O": 0.41, "Si": 0.0, "Hf": 0.57, "Y": 0.01, "Rb": 0.0}, "threshold_shift_V": 0.439, "largest_force_left_eV_per_angstrom": 0.077, "dopants": {"Rb": {"effective_coordination_number": 5.62, "oxygen_bond_angstrom": 2.991, "share_of_its_oxygens_on_Si": 0.64, "share_of_its_oxygens_on_Hf": 0.36}, "Y": {"effective_coordination_number": 4.67, "oxygen_bond_angstrom": 2.207, "share_of_its_oxygens_on_Si": 0.26, "share_of_its_oxygens_on_Hf": 0.65}}, "Si_O_Si_bridges": 45, "oxygens_on_one_Si": 6, "O_O_bonds": 0}, "structure_from_the_learned_potentials": {"cell_angstrom": [10.5, 10.5, 29.0], "elements": "O O O O O Si Si O O O O O O O Si O O Si O O O Si Si Si Si O O Si O O O Si O Si O O O O O O O Si O O O Si O Si O O Si Si O O Si O Si O O Si Si O O O Si O Si O O Si O Si Hf Hf Hf Hf Hf O O O O Hf O O Hf O Hf Hf Hf O O O O Hf O Hf O O O O O O O O O O O O O O O Hf Hf O Hf O Hf O O O Hf O Hf O O O O Hf O Hf O Hf Hf Hf O O O O O O O O O Hf Y Rb O O O Y Y Rb O Y Y O O O O O Y O", "tags": "111011110011111000011110100010110000011011011000010000010010110001100001212121212122212122111222111222212211211212212212111122111111212212212211111111111111111111", "positions_angstrom": [[2.638, 7.527, 10.277], [4.435, 5.64, 10.234], [2.143, 4.444, 9.854], [6.349, 4.383, 5.629], [7.101, 8.32, 11.53], [3.616, 6.637, 11.224], [2.179, 4.368, 11.462], [4.688, 7.263, 12.269], [3.03, 7.819, 5.981], [0.044, 4.913, 8.359], [10.485, 0.142, 9.952], [6.673, 5.362, 11.558], [8.052, 0.192, 10.783], [6.616, 6.325, 9.076], [3.227, 10.017, 11.895], [4.617, 9.996, 6.149], [5.6, 1.878, 5.635], [1.66, 4.864, 8.415], [2.139, 3.711, 7.383], [6.191, 8.854, 13.91], [4.837, 9.704, 11.695], [6.015, 5.208, 10.124], [2.498, 8.831, 9.319], [7.954, 4.515, 5.893], [5.707, 8.539, 12.407], [3.749, 8.804, 8.33], [10.024, 2.492, 7.315], [2.183, 3.877, 5.762], [6.218, 3.586, 9.73], [4.959, 3.397, 7.708], [2.559, 9.111, 13.016], [9.782, 3.168, 11.477], [3.728, 3.622, 5.332], [8.817, 10.15, 6.029], [9.662, 0.844, 5.297], [1.021, 2.878, 5.167], [1.15, 9.013, 8.328], [5.652, 2.07, 12.101], [6.741, 9.029, 9.045], [2.187, 6.271, 7.82], [2.474, 5.834, 12.087], [4.164, 2.114, 11.581], [5.723, 0.973, 8.108], [9.165, 8.552, 9.708], [2.562, 10.007, 10.4], [6.803, 7.678, 8.18], [1.872, 5.429, 5.354], [10.202, 9.527, 8.811], [5.679, 7.827, 7.011], [3.151, 1.076, 12.292], [5.149, 3.364, 6.08], [10.038, 2.383, 5.687], [9.385, 9.998, 7.53], [8.171, 4.303, 7.508], [5.798, 0.552, 6.526], [4.169, 1.972, 9.94], [9.48, 3.697, 8.256], [8.848, 3.365, 5.147], [10.022, 1.651, 11.937], [4.233, 8.568, 6.816], [7.726, 9.191, 10.309], [9.366, 3.282, 9.858], [7.244, 10.468, 6.146], [8.555, 5.945, 5.376], [9.135, 7.288, 6.096], [3.425, 3.515, 11.974], [5.335, 2.412, 8.918], [8.223, 7.359, 7.455], [0.26, 7.228, 6.273], [1.817, 6.752, 6.309], [8.934, 8.699, 5.294], [9.626, 0.217, 11.355], [1.044, 1.39, 23.417], [4.928, 4.933, 19.735], [3.638, 3.141, 22.332], [10.478, 8.556, 19.699], [8.886, 6.64, 22.309], [3.876, 3.132, 20.235], [2.522, 4.889, 22.036], [6.313, 6.391, 19.487], [7.767, 4.891, 22.024], [2.454, 3.083, 18.072], [5.009, 3.145, 23.806], [7.451, 10.135, 23.842], [6.303, 1.389, 23.428], [1.23, 10.159, 20.049], [3.639, 6.642, 22.329], [8.03, 3.022, 18.487], [8.884, 10.14, 22.308], [2.195, 3.138, 23.853], [1.207, 5.453, 18.47], [1.566, 8.268, 18.441], [6.039, 2.987, 14.857], [6.303, 4.89, 23.426], [10.253, 3.14, 23.784], [1.048, 4.888, 23.419], [2.227, 6.909, 15.93], [6.403, 10.32, 19.915], [3.816, 6.662, 20.208], [5.048, 1.397, 21.847], [5.049, 8.391, 21.845], [7.452, 6.64, 23.84], [2.194, 6.641, 23.846], [3.929, 10.04, 20.0], [7.768, 8.39, 22.021], [10.295, 1.394, 21.827], [9.241, 1.276, 18.212], [9.158, 3.045, 20.19], [10.296, 8.394, 21.829], [3.76, 4.789, 18.035], [3.813, 1.516, 18.189], [6.305, 8.388, 23.424], [7.095, 1.733, 15.787], [7.451, 3.142, 23.842], [1.047, 8.391, 23.416], [4.19, 8.042, 17.987], [3.636, 10.144, 22.328], [5.007, 10.144, 23.8], [7.214, 10.148, 16.268], [2.193, 10.141, 23.85], [2.706, 10.086, 18.31], [9.537, 6.703, 20.118], [5.211, 1.517, 19.635], [9.137, 10.166, 20.189], [10.254, 6.642, 23.783], [5.008, 6.642, 23.805], [7.377, 7.161, 16.012], [5.252, 8.285, 19.696], [8.912, 4.823, 18.296], [2.666, 6.652, 17.783], [6.325, 3.392, 19.529], [10.352, 4.822, 19.708], [8.885, 3.141, 22.309], [0.129, 1.281, 19.74], [2.52, 1.393, 22.034], [10.296, 4.889, 21.831], [1.125, 3.09, 19.604], [2.523, 8.394, 22.036], [5.046, 4.895, 21.846], [1.304, 1.043, 17.967], [10.252, 10.146, 23.782], [7.767, 1.39, 22.031], [9.228, 8.674, 18.145], [7.776, 10.18, 18.447], [8.638, 9.562, 14.445], [9.365, 6.37, 11.281], [3.247, 9.836, 16.391], [6.643, 1.505, 17.944], [6.608, 8.552, 18.207], [7.988, 6.833, 18.018], [5.741, 8.509, 16.11], [0.003, 5.078, 15.174], [1.4, 3.123, 16.437], [1.926, 8.903, 15.033], [6.674, 3.674, 12.91], [9.682, 9.578, 12.486], [0.052, 9.913, 15.465], [8.59, 1.176, 14.602], [8.76, 3.846, 12.478], [0.685, 3.941, 11.859], [10.392, 1.505, 16.199], [8.475, 2.974, 16.503]]}, "structure_after_r2SCAN": {"cell_angstrom": [10.5, 10.5, 29.0], "elements": "O O O O O Si Si O O O O O O O Si O O Si O O O Si Si Si Si O O Si O O O Si O Si O O O O O O O Si O O O Si O Si O O Si Si O O Si O Si O O Si Si O O O Si O Si O O Si O Si Hf Hf Hf Hf Hf O O O O Hf O O Hf O Hf Hf Hf O O O O Hf O Hf O O O O O O O O O O O O O O O Hf Hf O Hf O Hf O O O Hf O Hf O O O O Hf O Hf O Hf Hf Hf O O O O O O O O O Hf Y Rb O O O Y Y Rb O Y Y O O O O O Y O", "tags": "111011110011111000011110100010110000011011011000010000010010110001100001212121212122212122111222111222212211211212212212111122111111212212212211111111111111111111", "positions_angstrom": [[2.628, 7.541, 10.262], [4.429, 5.642, 10.207], [2.15, 4.444, 9.852], [6.349, 4.383, 5.629], [7.118, 8.336, 11.489], [3.617, 6.65, 11.192], [2.193, 4.374, 11.456], [4.703, 7.282, 12.215], [3.03, 7.819, 5.981], [0.044, 4.913, 8.359], [10.49, 0.174, 9.91], [6.666, 5.387, 11.545], [8.07, 0.217, 10.749], [6.616, 6.333, 9.077], [3.238, 10.026, 11.831], [4.617, 9.996, 6.149], [5.6, 1.878, 5.635], [1.66, 4.864, 8.415], [2.139, 3.711, 7.383], [6.198, 8.896, 13.824], [4.843, 9.718, 11.61], [6.01, 5.213, 10.11], [2.491, 8.843, 9.302], [7.954, 4.515, 5.893], [5.713, 8.56, 12.332], [3.749, 8.804, 8.33], [10.024, 2.492, 7.315], [2.183, 3.877, 5.762], [6.223, 3.592, 9.726], [4.959, 3.397, 7.708], [2.569, 9.063, 12.9], [9.801, 3.179, 11.464], [3.728, 3.622, 5.332], [8.817, 10.15, 6.029], [9.662, 0.844, 5.297], [1.021, 2.878, 5.167], [1.15, 9.013, 8.328], [5.659, 2.067, 12.108], [6.754, 9.044, 9.023], [2.187, 6.271, 7.82], [2.498, 5.84, 12.075], [4.173, 2.116, 11.587], [5.723, 0.973, 8.108], [9.177, 8.558, 9.707], [2.56, 10.045, 10.351], [6.803, 7.678, 8.18], [1.872, 5.429, 5.354], [10.202, 9.527, 8.811], [5.679, 7.827, 7.011], [3.168, 1.065, 12.294], [5.149, 3.364, 6.08], [10.038, 2.383, 5.687], [9.385, 9.998, 7.53], [8.171, 4.303, 7.508], [5.798, 0.552, 6.526], [4.178, 1.981, 9.949], [9.48, 3.697, 8.256], [8.848, 3.365, 5.147], [10.065, 1.663, 11.909], [4.233, 8.568, 6.816], [7.745, 9.213, 10.278], [9.367, 3.28, 9.855], [7.244, 10.468, 6.146], [8.555, 5.945, 5.376], [9.135, 7.288, 6.096], [3.426, 3.511, 11.982], [5.337, 2.412, 8.916], [8.223, 7.359, 7.455], [0.26, 7.228, 6.273], [1.817, 6.752, 6.309], [8.934, 8.699, 5.294], [9.649, 0.241, 11.311], [1.16, 1.398, 23.231], [5.001, 4.933, 19.547], [3.754, 3.148, 22.146], [10.56, 8.558, 19.508], [9.003, 6.648, 22.123], [3.967, 3.136, 20.048], [2.638, 4.897, 21.851], [6.381, 6.386, 19.294], [7.883, 4.899, 21.838], [2.527, 3.079, 17.864], [5.125, 3.152, 23.62], [7.567, 10.142, 23.656], [6.419, 1.396, 23.242], [1.316, 10.175, 19.85], [3.755, 6.65, 22.143], [8.112, 3.042, 18.312], [9.001, 10.148, 22.122], [2.312, 3.146, 23.667], [1.286, 5.49, 18.313], [1.647, 8.27, 18.27], [6.026, 3.043, 14.827], [6.42, 4.898, 23.24], [10.369, 3.148, 23.598], [1.164, 4.895, 23.233], [2.262, 6.914, 15.77], [6.502, 10.346, 19.757], [3.899, 6.667, 20.021], [5.164, 1.404, 21.661], [5.165, 8.398, 21.659], [7.568, 6.648, 23.654], [2.31, 6.648, 23.66], [4.02, 10.043, 19.82], [7.884, 8.397, 21.835], [10.412, 1.401, 21.641], [9.312, 1.291, 18.022], [9.247, 3.05, 20.003], [10.412, 8.402, 21.643], [3.832, 4.794, 17.847], [3.893, 1.509, 18.009], [6.421, 8.395, 23.238], [7.107, 1.746, 15.662], [7.568, 3.149, 23.656], [1.164, 8.399, 23.231], [4.258, 8.064, 17.808], [3.753, 10.151, 22.142], [5.124, 10.151, 23.614], [7.253, 10.153, 16.134], [2.309, 10.149, 23.664], [2.773, 10.103, 18.14], [9.611, 6.711, 19.941], [5.296, 1.524, 19.452], [9.236, 10.175, 20.0], [10.37, 6.649, 23.597], [5.124, 6.65, 23.619], [7.391, 7.145, 15.866], [5.323, 8.286, 19.522], [9.01, 4.832, 18.108], [2.747, 6.658, 17.604], [6.406, 3.421, 19.333], [10.437, 4.835, 19.525], [9.001, 3.149, 22.123], [0.212, 1.296, 19.542], [2.636, 1.4, 21.848], [10.412, 4.896, 21.645], [1.205, 3.106, 19.398], [2.639, 8.402, 21.85], [5.162, 4.903, 21.66], [1.373, 1.061, 17.768], [10.368, 10.154, 23.596], [7.883, 1.397, 21.845], [9.303, 8.67, 17.964], [7.859, 10.188, 18.287], [8.618, 9.588, 14.317], [9.345, 6.392, 11.289], [3.261, 9.833, 16.213], [6.719, 1.513, 17.801], [6.69, 8.558, 18.065], [8.055, 6.828, 17.842], [5.768, 8.506, 15.99], [0.076, 5.113, 15.009], [1.447, 3.15, 16.258], [1.911, 8.904, 14.901], [6.683, 3.692, 12.88], [9.72, 9.573, 12.405], [0.043, 9.936, 15.319], [8.542, 1.197, 14.413], [8.775, 3.858, 12.462], [0.695, 3.963, 11.864], [10.434, 1.535, 16.004], [8.527, 2.982, 16.323]]}, "run_times": ["melt and quench of 2 cells with the learned potential PET-MAD, 64 runs (162 atoms): 2,376 to 4,956 s each on 4 vCPUs (AMD EPYC, Intel Xeon).", "r²SCAN relaxation, 126 runs (162 atoms): 130 to 880 s each on 16 vCPUs (AMD EPYC, Intel Xeon).", "HSE06 single point, 4 runs (162 atoms): 788 to 1,684 s each on 16 vCPUs (Intel Xeon)."]}